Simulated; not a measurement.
{"formula": "CaRhTeO6", "space_group": "P-31c", "property": "a calculation that gave no result", "of": {"calculation": "magnetocrystalline anisotropy", "settings": {"functional": "r2SCAN", "self-consistent": false}}, "method": {"name": "magnetocrystalline anisotropy, for the crystal as relaxed in r²SCAN", "program": "dft"}, "notes": ["The remaining notes are on the crystal's structure and ground state.", "The magnetic orders were compared without spin–orbit coupling, which is strong on Rh, and can change which is lowest.", "r²SCAN can choose the wrong magnetic order, or give one to a crystal that really has none."], "caution": "The crystal's structure or ground state is in some doubt; see the notes after the results.", "structure": {"cell": {"a": 5.178, "c": 10.044}, "sites": [["Ca", "2b", 0, 0, 0], ["Rh", "2c", "1/3", "2/3", 0.25], ["Te", "2d", "2/3", "1/3", 0.25], ["O", "12i", 0.0073, 0.3696, 0.6433]], "relaxed_in": "r²SCAN", "starting_structure": "a calculated one from the Alexandria database"}, "ground_state": {"method": "r²SCAN", "program": "dft", "energy_above_hull_meV_per_atom": 16, "magnetic_order": "ferromagnetic", "kind_of_order_is_decided_in_this_method": false}, "notes_on_the_results": {"notes": ["The anisotropy is not settled, since second variation couldn't be solved, and self-consistent runs alone aren't made for an order of so low a symmetry. The finest k-mesh has 75 points, with a smearing of 0.05 eV.", "The remaining notes are on the crystal's structure and ground state.", "The magnetic order is undecided, since the lowest states are too close to rank with confidence.", "The gap depends on the order: in r²SCAN and on the same k-points, another state, with opposed spins and no net moment, has a gap that is 0.12 eV wider.", "A distortion to a lower symmetry strains the crystal by up to 1.3% and shifts atoms by up to 0.05 Å, which is averaged out in the structure that is given.", "Without a U, the gap in r²SCAN of a compound with moments on an open d shell can be several times too narrow."]}, "run_times": {"this_calculation": ["r²SCAN single point with force-theorem magnetic anisotropy, stopped by an error (18 atoms, 75 k-points, spin-polarised): 44 s on 16 vCPUs (AMD EPYC).", "r²SCAN single point (18 atoms, 75 k-points, spin-polarised): 22 s on 16 vCPUs (AMD EPYC).", "pymatgen, Ewald sums of magnetic dipoles: 1 s on 4 vCPUs (AMD EPYC).", "Together these used 18 vCPU-minutes."]}}